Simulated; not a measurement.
{"formula": "Y3Ag4ScS8", "space_group": "R-3m", "property": "orbital make-up of the electronic states", "method": {"name": "r²SCAN+rVV10, with Löwdin's projections of the states", "program": "our DFT code", "known_error": "In our tests on 61 crystals, our DFT code and VASP agreed within 0.05 eV on a centre and 1 point on a share nine times in ten, but another choice of orbitals often changes a share by 10 to 60% of itself, and typically moves a centre by 0.1 eV, or by 0.3 for an early metal's d and 0.7 for a metal's p."}, "notes": ["Our DFT code projects the states on free atoms' orbitals, made orthogonal by Löwdin's method, and our own script averages over energy, so counts and shares are approximate.", "A shell's centre is the mean energy of the middle 80% of its filled states, over all its element's atoms, and its marks are the means around their 10% and 90% points. Its count includes its share of the bonds, so a formally empty shell has one too.", "The shares of the highest filled and the lowest empty state are means over any states that are degenerate with them. Those within 0.3 eV can differ, since a flatter band nearby can outweigh that state.", "The rest of the states lies in shells that aren't named, such as most elements' outer s, or in no orbital, as between the atoms. Most metals' empty p shells aren't projected on, so their neighbours' counts and shares take in part of that weight.", "The d shells of Y and Sc are wide enough to take in part of the neighbours' states, so their weight in the filled states can be too high.", "The remaining notes are on the crystal's structure and ground state.", "r²SCAN+rVV10 puts Cu's and Ag's filled d levels too high, so such a compound's gap is typically 0.6 to 1.1 eV too narrow, and can close."], "values": {"filled_shells": {"Ag 4d": {"electrons_per_atom": 9.9, "centre_eV": -2.92, "lower_mark_eV": -4.0, "upper_mark_eV": -1.1}, "Y 4d": {"electrons_per_atom": 1.8, "centre_eV": null, "lower_mark_eV": null, "upper_mark_eV": -1.1}, "Sc 3d": {"electrons_per_atom": 1.5, "centre_eV": null, "lower_mark_eV": null, "upper_mark_eV": -1.0}, "S 3p": {"electrons_per_atom": 4.9, "centre_eV": -2.74, "lower_mark_eV": -4.4, "upper_mark_eV": -0.6}}, "shares_within_0.3_eV_of_the_valence_band_top_percent": {"S 3p": 67, "Ag 4d": 27, "Y 4d": 2, "Sc 3d": 1, "the rest": 4}, "shares_within_0.3_eV_of_the_conduction_band_bottom_percent": {"Sc 3d": 56, "Y 4d": 26, "S 3p": 8, "Ag 4d": 2, "the rest": 9}, "shares_of_the_highest_filled_state_percent": {"S 3p": 68, "Ag 4d": 27, "Sc 3d": 1, "Y 4d": 1, "the rest": 3}, "shares_of_the_lowest_empty_state_percent": {"Sc 3d": 46, "Y 4d": 35, "S 3p": 10, "the rest": 9}}, "structure": {"cell": {"a": 7.877, "c": 18.436}, "sites": [["Ag", "3a", 0, 0, 0], ["Ag", "9e", 0.5, 0, 0], ["Y", "9d", 0.5, 0, 0.5], ["Sc", "3b", 0, 0, 0.5], ["S", "6c", 0, 0, 0.2475], ["S", "18h", 0.1613, 0.8387, 0.579]], "relaxed_in": "r²SCAN+rVV10", "starting_structure": "a calculated one from the Alexandria database"}, "ground_state": {"method": "r²SCAN+rVV10", "program": "our DFT code", "energy_above_hull_meV_per_atom": 38, "magnetic_order": "none"}, "notes_on_the_results": {"notes": ["Part of Y 4d lies far down, among the s bands, which pull its lower mark down to −12.4 eV, and can pull its centre too, which comes out at −4.06 eV, so neither is given as a value.", "Part of Sc 3d lies far down, among the s bands, which pull its lower mark down to −9.1 eV, and can pull its centre too, which comes out at −3.04 eV, so neither is given as a value.", "Energies are from the valence-band top, and states are counted down to −12 eV, or −17 for Y 4d, Sc 3d and S 3p. A shell may have gaps between its marks, so its centre is a mean and needn't be a level. Weight in a distant band can pull a mark far out, and the centre too.", "The remaining notes are on the crystal's structure and ground state.", "The crystal's relaxation began in space group C2/m with 16 atoms in the primitive cell, and ended within 0.03 Å of the higher symmetry of space group R-3m."]}, "run_times": {"this_property": ["Our DFT code, r²SCAN+rVV10 single point with density of states (16 atoms, 4×4×4 k-mesh, 9×9×9 k-mesh for the density of states): 23 s on 16 vCPUs (AMD EPYC)."]}}